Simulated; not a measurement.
{"capacitor": "A film of polar (Pca2₁) ZrO₂ (001), 8 cation planes thick, at the polar bulk's lattice, between W(110) electrodes, with 1/2 O removed and 1/2 F added for each outermost cation at the top face", "model": "It's a periodic stack at 0 K, which starts as one domain with abrupt, coherent interfaces, though the search may move their outermost anions. One slab of the electrode joins the film's top to the next image's bottom, which shorts the capacitor. The cell's area is 80.0 Å², each plane has 6 of the film's cations, and the electrodes are strained onto it. Unless a change is named, the film starts stoichiometric, with each face ending in half of a plane of O, one for each outermost cation. Polarisation is counted from the cubic fluorite's, with every O kept between its two planes of cations.", "method": "Plane-wave PAW DFT in VASP 6.6.1 at 520 eV, with 2 irreducible k-points, Gaussian smearing of 0.15 eV and no spin. For each face the learned potential PET-MAD proposed structures, from a basin-hopping search of the registry and the outermost atoms' places, at one orientation of the electrode. Where it found several low ones, they were ranked by three DFT steps each, in a film of 6 cation planes whose middle was held as in the bulk. The whole stack's atoms and its third cell vector were then relaxed in r²SCAN+rVV10, with PET-MAD proposing the steps. Every other method is a single point on that structure. A barrier is the distance from the Fermi level to the film's band edge, extrapolated to its outermost cations along the straight line of the electrostatic potential at its middle's atoms, whose slope is the field. In a polar (001) fluorite that line is fitted with a tail from each face, which falls to 31% a plane, so its field is the one that the middle would have without the faces' distortions. r²SCAN+rVV10's edges are those of a crystal that repeats the film's middle, on a Γ-centred mesh and without spin–orbit coupling. Each other method's edges are those, moved by its difference from r²SCAN+rVV10 in the bulk. r²SCAN+rVV10, PBEsol, LDA and RPBE, whose gaps are too small, are each self-consistent in the whole stack, as is TASK, whose gap is wider. The values with HSE06's edges keep r²SCAN+rVV10's potential and Fermi level in the stack. The polarisation is the Berry phase of the crystal that repeats the middle, and the displacement field adds the electrons' response to the film's field, by PBEsol's optical permittivity. A layer's offset is null where it lacks a fifth or more of the bulk's anions. A contact is a pair within 1.2 times the sum of its covalent radii, and isn't a bond where anions lie between two metals.", "known_errors": "These ideal interfaces miss our marks against measured ones, which are rough, oxidised and full of defects. Our 52 barriers with HSE06's edges are a mean of 0.6 eV (28%) off, counting three that we couldn't calculate as wholly wrong, and their changes between electrodes 0.47 eV (94%), with 71% of signs right. In GaN the Fermi level always came out too near the valence band, by up to 1.2 eV. In our own tests, HSE06 in the whole stack differed from its edges alone by a mean of 0.15 eV, and by up to 0.7 (25%). An electrode twice as thick moved two stacks' barriers by up to 0.07 eV (3%), and Quantum ESPRESSO matched VASP's PBEsol barriers to a mean of 0.01 eV (under 1%). The barriers' changes on switching also miss our mark. Eight are a mean of 0.7 eV (130%) from measured ones, which is worse than guessing no change. SrRuO₃'s screening length on BaTiO₃ is 2.1 and 3.4 times two measured ones. An electrode twice as thick moved two stacks' changes by 0.05 eV (14 and 10%). The four built-in voltages that we checked against measurements were a mean of 1.3 V (about 190%) off, and two had the wrong sign. These energies have no measured values to be checked against. Faces of nearly the same energy can have very different barriers, and the search can miss a lower one. Between HfO₂, Hf₀.₅Zr₀.₅O₂ and ZrO₂ on one electrode, beyond the usual shift between those films, 30% of the barriers differed by over 0.25 eV (14% of their mean), and the worst by 2.5 eV, which can reverse the change on switching. So such a difference may come from the face that was found, and not from the film or electrode.", "numerical_checks": {"polarised_upwards": "The relaxation took 13 DFT points, and left a largest force of 0.038 eV/Å. With the faces' tails fitted, r²SCAN+rVV10's voltage across the film, as the top's barrier less the bottom's, is -0.03 V, where a plain line gives -0.23. A single point with spin ended with no moment over 0.05 µB. A finer k-mesh moves PBEsol's barriers by up to 0.014 eV (0.4% of its gap), and the voltage across the film from -0.039 to -0.025 V (by 36%).", "polarised_downwards": "The relaxation took 11 DFT points, and left a largest force of 0.043 eV/Å. With the faces' tails fitted, r²SCAN+rVV10's voltage across the film, as the top's barrier less the bottom's, is -0.51 V, where a plain line gives -0.30. A single point with spin ended with no moment over 0.05 µB. A finer k-mesh moves PBEsol's barriers by up to 0.018 eV (0.5% of its gap), and the voltage across the film from -0.487 to -0.480 V (by 1%)."}, "the_film's_bulk": {"lattice": "stress-free", "atoms_in_its_cell": 12, "that_cell's_r²SCAN+rVV10_edges_A": [5.269, 5.059, 5.081], "angles_deg": [90.0, 90.0, 90.0], "gaps_eV": {"r²SCAN+rVV10": 4.39, "PBEsol": 3.83, "LDA": 3.79, "RPBE": 3.93, "TASK": 5.1, "HSE06": 5.53}, "the_polar_phase's_r²SCAN+rVV10_polarisation_across_the_film_uC_per_cm2": 54.3, "its_PBEsol_optical_permittivity": 5.43}, "the_electrodes": {"crystal": "bcc W", "face": "W(110)", "r²SCAN+rVV10_bulk_a_b_c_A": [3.153, 3.153, 3.153], "principal_strains_to_fit_the_film_percent": [2.6, 0.8], "atomic_planes": 5, "atoms_in_its_first_plane": {"W": 11}}, "on_switching": {"about": "Each polarity has its own lowest interfaces, so these include any change in their bonding or registry, which a real electrode may not follow. The effective screening length is ε₀ times the barrier's change over the displacement field's, and is negative where that bonding outweighs the imperfect screening.", "the_bottom_electrode": {"electron_barrier_with_the_polarisation_pointing_away_less_towards_it_eV": {"r²SCAN+rVV10": -0.34, "PBEsol": -0.32, "LDA": -0.31, "RPBE": -0.33, "TASK": -0.37, "the_methods_agree_in_sign": "yes", "PBEsol_on_a_finer_k-mesh": -0.34}, "r²SCAN+rVV10_effective_screening_length_A": -0.026}, "the_top_electrode": {"electron_barrier_with_the_polarisation_pointing_away_less_towards_it_eV": {"r²SCAN+rVV10": -0.14, "PBEsol": -0.13, "LDA": -0.12, "RPBE": -0.14, "TASK": -0.17, "the_methods_agree_in_sign": "yes", "PBEsol_on_a_finer_k-mesh": -0.11}, "r²SCAN+rVV10_effective_screening_length_A": -0.011}, "built-in_voltage_as_the_top's_electron_barrier_less_the_bottom's_interpolated_to_no_displacement_field_V": {"r²SCAN+rVV10": -0.26, "PBEsol": -0.25, "LDA": -0.25, "RPBE": -0.24, "TASK": -0.27, "the_methods_agree_in_sign": "yes"}, "mean_of_the_two_electron_barriers_upwards_less_downwards_eV": {"r²SCAN+rVV10": -0.1, "PBEsol": -0.1, "LDA": -0.09, "RPBE": -0.1, "TASK": -0.1, "the_methods_agree_in_sign": "yes"}, "energy_polarised_upwards_less_downwards_J_per_m2": {"r²SCAN+rVV10": -0.08, "PBEsol": -0.08, "LDA": -0.1, "RPBE": 0.02, "the_methods_agree_in_sign": "too close to tell", "PBEsol_on_a_finer_k-mesh": -0.08}, "r²SCAN+rVV10_voltage_on_the_top_electrode_that_would_make_both_equally_stable_to_first_order_V": 0.07}, "what_the_change_does": {"about": "These are against the same capacitor with no change. The changed face was searched afresh, so they include any change in its reconstruction or registry, which can outweigh a small change's own effect. The O goes to O₂ and the F comes from F₂ at 0 K, with no zero-point energy or correction of the molecule's binding.", "without_the_change": "It stays polar, with 105% of the bulk's polarisation across its middle.", "polarised_upwards": {"outcome": "It stays polar, with 98% of the bulk's polarisation across its middle.", "shift_of_the_top's_electron_barrier_eV": {"r²SCAN+rVV10": -0.38, "PBEsol": -0.37, "LDA": -0.37, "RPBE": -0.37, "TASK": -0.4, "the_methods_agree_in_sign": "yes"}, "energy_of_the_change_eV_for_each_atom_replaced": {"r²SCAN+rVV10": 0.18, "PBEsol": 0.34, "LDA": 0.39, "RPBE": 0.26, "the_methods_agree_in_sign": "yes", "PBEsol_on_a_finer_k-mesh": 0.36}}, "polarised_downwards": {"outcome": "It stays polar, with 108% of the bulk's polarisation across its middle.", "shift_of_the_top's_electron_barrier_eV": {"r²SCAN+rVV10": -0.18, "PBEsol": -0.17, "LDA": -0.18, "RPBE": -0.17, "TASK": -0.19, "the_methods_agree_in_sign": "yes"}, "energy_of_the_change_eV_for_each_atom_replaced": {"r²SCAN+rVV10": 0.31, "PBEsol": 0.47, "LDA": 0.55, "RPBE": 0.23, "the_methods_agree_in_sign": "yes", "PBEsol_on_a_finer_k-mesh": 0.49}}}, "polarised_upwards": {"outcome": "It stays polar, with 98% of the bulk's polarisation across its middle.", "between_the_outermost_cation_planes_A": 17.73, "barriers_at_the_bottom_and_top_eV": {"HSE06's edges on r²SCAN+rVV10's line-up": {"for_electrons": [1.98, 1.95], "for_holes": [3.56, 3.6]}, "r²SCAN+rVV10": {"for_electrons": [1.58, 1.54], "for_holes": [2.84, 2.87]}, "PBEsol": {"for_electrons": [1.31, 1.27], "for_holes": [2.53, 2.57]}, "LDA": {"for_electrons": [1.27, 1.22], "for_holes": [2.54, 2.59]}, "RPBE": {"for_electrons": [1.37, 1.35], "for_holes": [2.58, 2.6]}, "TASK": {"for_electrons": [1.88, 1.86], "for_holes": [3.24, 3.26]}, "PBEsol_on_a_finer_k-mesh": {"for_electrons": [1.3, 1.27], "for_holes": [2.55, 2.57]}}, "upward_field_in_the_film_MV_per_cm": {"r²SCAN+rVV10": -0.2, "PBEsol": -0.2, "LDA": -0.3, "RPBE": -0.1, "TASK": -0.1}, "r²SCAN+rVV10_in_the_middle": {"upward_polarisation_of_its_structure_at_no_field_uC_per_cm2": 53.4, "upward_displacement_field_uC_per_cm2": 53.3, "strain_across_the_film_percent": -0.1}, "r²SCAN+rVV10_cation_planes_from_the_bottom": {"height_A": [0.0, 2.51, 5.06, 7.6, 10.14, 12.68, 15.2, 17.73], "cations'_offset_above_their_layer's_anions_A": [null, 0.26, 0.28, 0.29, 0.29, 0.3, 0.29, null], "that_offset_in_the_bulk_A": [0.29, 0.29, 0.29, 0.29, 0.29, 0.29, 0.29, 0.29], "states_at_the_Fermi_level_per_eV_and_cation": [0.095, 0.0056, 0.00027, 2.2e-05, 6.4e-05, 0.00056, 0.0089, 0.2], "cations'_mean_Bader_charge_e": [2.45, 2.68, 2.68, 2.68, 2.68, 2.68, 2.67, 2.21]}, "r²SCAN+rVV10_interfaces": {"bottom": {"outermost_cations_to_the_electrode's_first_plane_A": 2.78, "that_plane's_buckling_A": 0.23, "outermost_non-metals'_heights_beyond_those_cations_A": {"O": [1.16, 1.19, 1.22, 1.26, 1.36, 1.39]}, "contacts_from_the_film_to_the_electrode": [{"pair": "O–W", "per_nm2": 17.5, "shortest_and_mean_A": [2.04, 2.16]}, {"pair": "Zr–W", "per_nm2": 28.8, "shortest_and_mean_A": [2.98, 3.45]}], "Bader_charge_of_the_electrode's_nearer_half_e_per_nm2": 3.03, "outermost_non-metals'_mean_Bader_charges_e": {"O": -1.26}, "search": "PET-MAD relaxed 192 structures, and DFT tried 4. In J/m² over the chosen one they had 0.00, 0.00, 0.13, 0.08 in r²SCAN+rVV10, roughly, and 0.00, 0.00, 0.08, 0.11 on PET-MAD."}, "top": {"outermost_cations_to_the_electrode's_first_plane_A": 2.57, "that_plane's_buckling_A": 0.33, "outermost_non-metals'_heights_beyond_those_cations_A": {"F": [0.21, 0.43, 0.45], "O": [0.27, 0.39, 0.82]}, "contacts_from_the_film_to_the_electrode": [{"pair": "O–W", "per_nm2": 5.0, "shortest_and_mean_A": [2.06, 2.15]}, {"pair": "F–W", "per_nm2": 3.8, "shortest_and_mean_A": [2.2, 2.27]}, {"pair": "Zr–W", "per_nm2": 27.5, "shortest_and_mean_A": [2.78, 3.24]}], "Bader_charge_of_the_electrode's_nearer_half_e_per_nm2": -0.95, "outermost_non-metals'_mean_Bader_charges_e": {"F": -0.81, "O": -1.28}, "search": "PET-MAD relaxed 192 structures, and DFT tried 4. In J/m² over the chosen one they had 0.02, 0.00, 0.02, 0.13 in r²SCAN+rVV10, roughly, and -0.01, 0.00, 0.01, 0.04 on PET-MAD."}}, "r²SCAN+rVV10_structure": {"formula": "O93Zr48F3W55", "cell_A": [[5.269, 0.0, 0.0], [0.0, 15.177, 0.0], [-1.996, 4.386, 31.812]], "only_these_atoms_are_printed": "those from 0.7 Å inside the outermost cations' planes to 3.7 Å outside", "atoms_x_y_z_A": "W 3.22 8.28 -2.91; W 0.44 9.81 -2.89; W 3.70 5.72 -2.83; W 4.42 0.21 -2.83; W 1.36 4.41 -2.78; W 2.08 14.02 -2.76; W 1.50 1.55 -2.76; W 0.78 7.02 -2.74; W 4.08 2.78 -2.71; W 2.86 11.02 -2.68; W 5.12 12.35 -2.68; O 0.63 3.11 -1.39; O 3.23 4.21 -1.36; O 3.55 14.31 -1.26; O 0.58 8.55 -1.22; O 3.15 9.43 -1.19; O 0.81 13.43 -1.16; Zr 5.00 5.04 -0.04; Zr 2.34 7.74 -0.03; Zr 2.41 2.56 0.00; Zr 2.49 12.71 0.00; Zr 4.98 10.08 0.03; Zr 5.12 15.07 0.05; O 3.34 6.06 0.69; Zr 2.67 5.11 17.69; Zr 0.04 2.57 17.70; Zr 2.68 15.05 17.73; Zr 0.15 7.77 17.73; Zr 0.12 12.89 17.75; Zr 2.75 9.83 17.78; F 4.77 5.76 17.94; O 2.10 7.04 18.00; O 0.77 0.71 18.12; F 3.24 1.87 18.16; F 4.12 11.32 18.18; O 1.47 11.42 18.55; W 2.13 7.29 20.11; W 0.69 0.37 20.14; W 1.33 12.81 20.26; W 1.53 10.04 20.27; W 4.46 8.66 20.29; W 3.65 14.19 20.31; W 4.95 5.89 20.32; W 3.16 1.78 20.35; W 4.08 11.44 20.39; W 2.60 4.50 20.43; W 0.24 3.18 20.44"}}, "polarised_downwards": {"outcome": "It stays polar, with 108% of the bulk's polarisation across its middle.", "between_the_outermost_cation_planes_A": 17.7, "barriers_at_the_bottom_and_top_eV": {"HSE06's edges on r²SCAN+rVV10's line-up": {"for_electrons": [2.32, 1.81], "for_holes": [3.23, 3.74]}, "r²SCAN+rVV10": {"for_electrons": [1.91, 1.41], "for_holes": [2.5, 3.01]}, "PBEsol": {"for_electrons": [1.63, 1.15], "for_holes": [2.22, 2.7]}, "LDA": {"for_electrons": [1.58, 1.1], "for_holes": [2.23, 2.71]}, "RPBE": {"for_electrons": [1.7, 1.2], "for_holes": [2.25, 2.75]}, "TASK": {"for_electrons": [2.25, 1.7], "for_holes": [2.87, 3.43]}, "PBEsol_on_a_finer_k-mesh": {"for_electrons": [1.64, 1.16], "for_holes": [2.21, 2.69]}}, "upward_field_in_the_film_MV_per_cm": {"r²SCAN+rVV10": -2.9, "PBEsol": -2.8, "LDA": -2.7, "RPBE": -2.8, "TASK": -3.1}, "r²SCAN+rVV10_in_the_middle": {"upward_polarisation_of_its_structure_at_no_field_uC_per_cm2": -58.9, "upward_displacement_field_uC_per_cm2": -60.3, "strain_across_the_film_percent": -0.3}, "r²SCAN+rVV10_cation_planes_from_the_bottom": {"height_A": [0.0, 2.5, 5.02, 7.55, 10.09, 12.63, 15.17, 17.7], "cations'_offset_above_their_layer's_anions_A": [null, -0.32, -0.32, -0.32, -0.31, -0.31, -0.3, null], "that_offset_in_the_bulk_A": [-0.29, -0.29, -0.29, -0.29, -0.29, -0.29, -0.29, -0.29], "states_at_the_Fermi_level_per_eV_and_cation": [0.2, 0.0081, 0.00057, 4.9e-05, 2.1e-05, 0.00022, 0.0037, 0.089], "cations'_mean_Bader_charge_e": [2.28, 2.67, 2.68, 2.68, 2.68, 2.68, 2.68, 2.47]}, "r²SCAN+rVV10_interfaces": {"bottom": {"outermost_cations_to_the_electrode's_first_plane_A": 2.55, "that_plane's_buckling_A": 0.34, "outermost_non-metals'_heights_beyond_those_cations_A": {"O": [0.31, 0.36, 0.42, 0.47, 0.52, 0.92]}, "contacts_from_the_film_to_the_electrode": [{"pair": "O–W", "per_nm2": 8.8, "shortest_and_mean_A": [2.01, 2.08]}, {"pair": "Zr–W", "per_nm2": 28.8, "shortest_and_mean_A": [2.83, 3.25]}], "Bader_charge_of_the_electrode's_nearer_half_e_per_nm2": 0.01, "outermost_non-metals'_mean_Bader_charges_e": {"O": -1.26}, "search": "PET-MAD relaxed 192 structures, and DFT tried 4. In J/m² over the chosen one they had 0.00, 0.00, 0.11, 0.10 in r²SCAN+rVV10, roughly, and 0.00, 0.08, 0.10, 0.11 on PET-MAD."}, "top": {"outermost_cations_to_the_electrode's_first_plane_A": 2.98, "that_plane's_buckling_A": 0.31, "outermost_non-metals'_heights_beyond_those_cations_A": {"F": [0.98, 1.04, 1.06], "O": [1.31, 1.31, 1.34]}, "contacts_from_the_film_to_the_electrode": [{"pair": "F–W", "per_nm2": 3.8, "shortest_and_mean_A": [2.08, 2.12]}, {"pair": "O–W", "per_nm2": 7.5, "shortest_and_mean_A": [2.09, 2.16]}, {"pair": "Zr–W", "per_nm2": 22.5, "shortest_and_mean_A": [2.96, 3.49]}], "Bader_charge_of_the_electrode's_nearer_half_e_per_nm2": 1.46, "outermost_non-metals'_mean_Bader_charges_e": {"F": -0.79, "O": -1.28}, "search": "PET-MAD relaxed 192 structures, and DFT tried 4. In J/m² over the chosen one they had 0.02, 0.00, 0.06, 0.09 in r²SCAN+rVV10, roughly, and -0.01, 0.00, 0.02, 0.02 on PET-MAD."}}, "r²SCAN+rVV10_structure": {"formula": "O93Zr48F3W55", "cell_A": [[5.269, 0.0, 0.0], [0.0, 15.177, 0.0], [-2.506, -2.414, 31.957]], "only_these_atoms_are_printed": "those from 0.7 Å inside the outermost cations' planes to 3.7 Å outside", "atoms_x_y_z_A": "W 5.02 12.01 -2.74; W 2.68 10.66 -2.73; W 0.81 6.53 -2.59; W 1.62 0.99 -2.59; W 3.73 5.16 -2.58; W 1.19 3.75 -2.56; W 3.94 2.37 -2.56; W 2.07 13.36 -2.48; W 0.36 9.36 -2.42; W 4.56 14.82 -2.42; W 3.14 7.87 -2.40; O 3.78 3.76 -0.92; O 1.12 3.85 -0.52; O 1.94 13.34 -0.47; O 4.52 14.52 -0.42; O 0.50 9.36 -0.36; O 3.14 8.10 -0.31; Zr 2.44 5.28 -0.06; Zr 5.18 2.34 -0.02; Zr 5.11 7.45 0.00; Zr 2.57 0.05 0.02; Zr 5.25 12.65 0.03; Zr 2.50 10.01 0.03; O 4.51 13.59 17.00; O 1.87 14.21 17.00; O 4.55 8.47 17.09; Zr 2.75 2.45 17.62; Zr 0.22 0.05 17.68; Zr 2.84 12.55 17.70; Zr 2.75 7.48 17.71; Zr 0.16 5.02 17.71; Zr 0.31 10.08 17.76; F 3.53 4.29 18.68; F 4.37 1.64 18.74; F 4.77 11.75 18.76; O 2.06 11.06 19.00; O 1.61 1.25 19.00; O 1.67 6.22 19.04; W 2.40 9.62 20.51; W 0.00 8.36 20.61; W 1.54 15.07 20.61; W 2.97 6.96 20.62; W 1.20 2.74 20.66; W 0.67 5.36 20.67; W 2.09 12.47 20.68; W 4.43 13.82 20.73; W 3.54 4.05 20.75; W 4.83 10.98 20.76; W 4.02 1.33 20.82"}}, "run_times": ["r²SCAN+rVV10 relaxation of the film's bulk crystal in VASP (12 atoms): 608 s on 32 vCPUs (AMD EPYC).", "r²SCAN+rVV10, PBEsol, LDA, RPBE, TASK band edges of the film's bulk crystal in VASP (12 atoms): 92 s on 32 vCPUs (AMD EPYC).", "HSE06 band edges of the film's bulk crystal in VASP (12 atoms): 2,387 s on 32 vCPUs (AMD EPYC).", "r²SCAN+rVV10 Berry phases and PBEsol optical permittivity of the film's bulk crystal in VASP (12 atoms): 736 s on 32 vCPUs (AMD EPYC).", "r²SCAN+rVV10 relaxation of an electrode's bulk crystal in VASP (2 atoms): 181 s on 16 vCPUs (AMD EPYC).", "r²SCAN+rVV10 relaxation and single points of a molecule in VASP, 2 runs (2 atoms): 257 to 313 s each on 16 vCPUs (AMD EPYC).", "search for an interface's structure with the learned potential PET-MAD, 4 runs (127 atoms): 561 to 892 s each on 32 vCPUs (AMD EPYC, Intel Xeon).", "first relaxation of a capacitor with the learned potential PET-MAD, 18 runs (163 to 199 atoms): 16 to 27 s each on 8 vCPUs (AMD EPYC, Intel Xeon).", "r²SCAN+rVV10 relaxation of a capacitor in VASP, with steps from PET-MAD, 20 runs (163 to 199 atoms): 1,352 to 5,322 s each on 32 vCPUs (AMD EPYC, Intel Xeon).", "r²SCAN+rVV10 single point of a capacitor in VASP, with Bader charges by critic2, 3 runs (199 atoms): 1,422 to 1,898 s each on 32 vCPUs (AMD EPYC).", "PBEsol, LDA, RPBE single points of a capacitor in VASP, 3 runs (199 atoms): 1,298 to 1,896 s each on 32 vCPUs (AMD EPYC).", "PBEsol single point of a capacitor in VASP, 3 runs (199 atoms): 900 to 1,374 s each on 32 vCPUs (AMD EPYC, Intel Xeon).", "r²SCAN+rVV10 single point of a capacitor with spin in VASP, 3 runs (199 atoms): 2,664 to 4,047 s each on 32 vCPUs (AMD EPYC, Intel Xeon).", "TASK single point of a capacitor in VASP, 3 runs (199 atoms): 1,066 to 2,666 s each on 32 vCPUs (AMD EPYC, Intel Xeon).", "r²SCAN+rVV10 band edges and Berry phase of a crystal that repeats the film's middle in VASP, 3 runs (12 atoms): 105 to 188 s each on 32 vCPUs (AMD EPYC)."]}